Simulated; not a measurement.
{"formula": "C18H14Cl2PdS2", "space_group": "P-1", "property": "Bader charges", "method": {"name": "r²SCAN+rVV10, with Bader's analysis of the density", "program": "our DFT code", "known_error": "In our tests on over 100 crystals, our DFT code's and VASP's mean charges of an element differed by 0.01 e in the median, and by about 0.3 e at most, in perchlorates, where our DFT code's match a calculation with all the electrons."}, "notes": ["Sites are numbered by element in the order of the structure's list, and are given only where an element's atoms differ by 0.05 e or more.", "A Bader charge is not an oxidation state: in a salt it's usually smaller, and in an alloy it also counts how the atoms share the space.", "Our own script averages the atoms' charges, and gives any maximum of the density on a bond between two like atoms of a non-metal or metalloid to those atoms.", "The remaining notes are on the crystal's structure and ground state.", "In a crystal of molecules, the gap in r²SCAN+rVV10 was typically 35 to 45% narrower than by G₀W₀ in our tests."], "structure": {"cell": {"a": 9.773, "b": 10.174, "c": 10.493, "alpha": 76.73, "beta": 62.38, "gamma": 67.93}, "sites": [["Pd", "2i", 0.1588, 0.3529, 0.4862], ["C", "2i", 0.1258, 0.2447, 0.1065], ["C", "2i", 0.1527, 0.3131, 0.9702], ["C", "2i", 0.1576, 0.2923, 0.2008], ["C", "2i", 0.1945, 0.9402, 0.3458], ["C", "2i", 0.2059, 0.4315, 0.9304], ["C", "2i", 0.2033, 0.8747, 0.8541], ["C", "2i", 0.2195, 0.4057, 0.1571], ["C", "2i", 0.2402, 0.4782, 0.0233], ["C", "2i", 0.2425, 0.0444, 0.3647], ["C", "2i", 0.2738, 0.7898, 0.739], ["C", "2i", 0.2855, 0.8579, 0.9379], ["C", "2i", 0.2974, 0.8009, 0.3323], ["C", "2i", 0.3908, 0.0111, 0.372], ["C", "2i", 0.4267, 0.6899, 0.7063], ["C", "2i", 0.4398, 0.7598, 0.9056], ["C", "2i", 0.4456, 0.7666, 0.3392], ["C", "2i", 0.4898, 0.3224, 0.2116], ["C", "2i", 0.4926, 0.8713, 0.3585], ["H", "2i", 0.0771, 0.1566, 0.1408], ["H", "2i", 0.0771, 0.966, 0.3441], ["H", "2i", 0.0861, 0.9555, 0.8767], ["H", "2i", 0.1264, 0.2778, 0.8962], ["H", "2i", 0.219, 0.4879, 0.8266], ["H", "2i", 0.2117, 0.8014, 0.6721], ["H", "2i", 0.2312, 0.9217, 0.0292], ["H", "2i", 0.2584, 0.72, 0.3199], ["H", "2i", 0.283, 0.5695, 0.9932], ["H", "2i", 0.3911, 0.1562, 0.6368], ["H", "2i", 0.4256, 0.0929, 0.3887], ["H", "2i", 0.4828, 0.6253, 0.6153], ["H", "2i", 0.4756, 0.3425, 0.6676], ["H", "2i", 0.5029, 0.7496, 0.9708], ["S", "2i", 0.1007, 0.2199, 0.3834], ["S", "2i", 0.2889, 0.4501, 0.2654], ["Cl", "2i", 0.0377, 0.2366, 0.7081], ["Cl", "2i", 0.2194, 0.495, 0.585]], "relaxed_in": "r²SCAN+rVV10", "starting_structure": "a measured one from the Crystallography Open Database"}, "values": {"mean_charges_e": {"Pd": 0.52, "C": -0.05, "H": 0.08, "S": 0.23, "Cl": -0.56}, "charges_of_unlike_sites_e": {"C1": 0.0, "C2": -0.02, "C3": -0.14, "C4": -0.03, "C5": -0.02, "C6": -0.03, "C7": -0.15, "C8": -0.01, "C9": -0.19, "C10": -0.02, "C11": -0.02, "C12": -0.03, "C13": -0.01, "C14": -0.03, "C15": -0.02, "C16": -0.03, "C17": -0.21, "C18": -0.03, "H1": 0.06, "H2": 0.07, "H3": 0.05, "H4": 0.11, "H5": 0.1, "H6": 0.07, "H7": 0.06, "H8": 0.09, "H9": 0.09, "H10": 0.08, "H11": 0.07, "H12": 0.1, "H13": 0.07, "H14": 0.08}, "mean_basin_volumes_Å3": {"Pd": 18.1, "C": 11.4, "H": 6.5, "S": 19.2, "Cl": 31.6}}, "ground_state": {"method": "r²SCAN+rVV10", "program": "our DFT code", "energy_above_hull_meV_per_atom": 158, "magnetic_order": "none"}, "notes_on_the_results": {"notes": ["The basins leave out 3% of the cell, where the density is under 0.001 electrons per bohr³."]}, "run_times": {"this_property": ["Our DFT code, r²SCAN+rVV10 single point with Bader charges (74 atoms, 4×4×4 k-mesh): 43 s on 16 vCPUs (AMD EPYC)."]}}